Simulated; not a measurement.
{"formula": "NaAg2GaF8", "space_group": "C2/m", "property": "a calculation that gave no result", "of": {"calculation": "magnetocrystalline anisotropy", "settings": {"functional": "r2SCAN", "self-consistent": false}}, "method": {"name": "magnetocrystalline anisotropy, for the crystal as relaxed in r²SCAN", "program": "dft"}, "notes": ["The remaining notes are on the crystal's structure and ground state.", "r²SCAN can choose the wrong magnetic order, or give one to a crystal that really has none."], "caution": "The crystal's structure or ground state is in some doubt; see the notes after the results.", "structure": {"cell": {"a": 7.105, "b": 6.888, "c": 6.782, "beta": 95.18}, "sites": [["Na", "2a", 0, 0, 0], ["Ag", "4i", 0.4828, 0, 0.7426], ["Ga", "2c", 0, 0, 0.5], ["F", "4i", 0.2697, 0, 0.5077], ["F", "4i", 0.3115, 0, 0.03], ["F", "8j", 0.0102, 0.1845, 0.7071]], "relaxed_in": "r²SCAN", "starting_structure": "a calculated one from the Alexandria database"}, "ground_state": {"method": "r²SCAN", "program": "dft", "energy_above_hull_meV_per_atom": 43, "magnetic_order": "antiferromagnetic"}, "notes_on_the_results": {"notes": ["The anisotropy is not settled, since second variation couldn't be solved, and self-consistent runs alone aren't made for an order of so low a symmetry. The finest k-mesh has 40 points, with a smearing of 0.05 eV.", "The remaining notes are on the crystal's structure and ground state.", "Without a U, the gap in r²SCAN of a compound with moments on an open d shell can be several times too narrow."]}, "run_times": {"this_calculation": ["r²SCAN single point with force-theorem magnetic anisotropy, stopped by an error (24 atoms, 40 k-points, spin-polarised): 71 s on 16 vCPUs (Intel Xeon).", "r²SCAN single point (24 atoms, 40 k-points, spin-polarised): 28 s on 16 vCPUs (Intel Xeon).", "pymatgen, Ewald sums of magnetic dipoles: 1 s on 4 vCPUs (AMD EPYC).", "Together these used 26 vCPU-minutes."]}}